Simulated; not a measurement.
{"formula": "GaN", "space_group": "P6_3mc", "property": "a dopant's or impurity's charge states, levels and formation energy", "of": {"defect": "Fe on Ga's site"}, "series": ["Guests on Ga's site in GaN (P6_3mc)", "Fe on Ga's site in different crystals"], "results": {"r²SCAN": {"method": {"name": "r²SCAN supercell at one k-point, searched from several starting structures in PBEsol, corrected for its size, and set against HSE06's band edges, with the energies of the states that are stable or nearly so from a larger supercell of 140 atoms", "program": "VASP 6.6.1 for the supercells and the alignment of the band edges, and our DFT code for the host's permittivities, gap in HSE06 and competing phases, with our own scripts for the search, the relaxations and the size correction", "known_error": "As it's run here, against 45 measured levels of 3d metals on a site (19 in Si or Ge), this method was 0.21 eV off on average, or 17% of the gap (101% at worst), and mostly too high, where guessing mid-gap is 24% off. Any that it didn't find in the gap (8) count as at its edge. That missed our pass mark, since it often mistook the change from one guest to another. As it's run here, 30 levels of 3d metals were 0.19 eV from measured ones on average, or 22% of their mean depth, and mostly too high. Any that it didn't find in the gap (1) count as at its edge. The tests of the method as it's run here weren't blind: the calculation, and our rules for which values count, were refined after results on those cases had been seen, though nothing was fitted to them. With earlier builds and no larger supercell, a blind test passed our mark on 28 levels of Ti to Cu, nearly all in tetrahedral semiconductors, whose depths were 0.18 eV from measured ones on average (21% of the mean depth), though both in gaps of over 3.5 eV were 0.8 eV too high. Formation energies were checked only for 8 interstitial 3d metals in Si, and were 0.43 eV (16%) from measured ones on average, and mostly too low.", "formation_energies": "They are VASP's, all lowered by 0.03 eV, which is our DFT code's difference from it on single points at a charge of 0, each with its own elements. That is because VASP's PAW files here are lighter."}, "values": {"host_band_gap_in_HSE06_eV": 3.21, "stable_charges": [2, 1, 0, -1], "transition_levels": [{"charges": "+2/+1", "above_valence_band_eV": 0.15, "below_conduction_band_eV": 3.06}, {"charges": "+1/0", "above_valence_band_eV": 0.54, "below_conduction_band_eV": 2.68}, {"charges": "0/-1", "above_valence_band_eV": 3.04, "below_conduction_band_eV": 0.17}], "formation_energy_with_fermi_level_at_valence_band_top_eV": {"+2": 0.73, "+1": 0.88, "0": 1.42, "-1": 4.46}, "formation_energy_with_fermi_level_in_mid_gap_eV": 1.42, "growth_for_these_energies": {"favours_the_defect": "most", "chemical_potentials_from_elements_at_0_K_eV": {"Fe": -0.09, "Ga": -0.27}, "in_equilibrium_with": ["N₂ gas at 1000 K and 1 bar", "solid Fe₃Ga from the Materials Project"]}, "unpaired_electrons": {"+2": 3, "+1": 4, "0": 5, "-1": 4}}, "bader_charges": {"method": "Bader's partition of r²SCAN's density in our DFT code, on VASP's structures and spins, in units of e. They are usually much smaller than formal charges.", "by_the_cell's_charge": {"+2": {"guest": 1.57, "atom_that_it_replaces": 1.67, "nearest_neighbours": [{"element": "N", "count": 4, "mean_charge": -1.45, "in_the_perfect_crystal": -1.67}]}, "+1": {"guest": 1.56, "atom_that_it_replaces": 1.67, "nearest_neighbours": [{"element": "N", "count": 4, "mean_charge": -1.55, "in_the_perfect_crystal": -1.67}]}, "0": {"guest": 1.54, "atom_that_it_replaces": 1.67, "nearest_neighbours": [{"element": "N", "count": 4, "mean_charge": -1.64, "in_the_perfect_crystal": -1.67}]}, "−1": {"guest": 1.2, "atom_that_it_replaces": 1.67, "nearest_neighbours": [{"element": "N", "count": 4, "mean_charge": -1.68, "in_the_perfect_crystal": -1.67}]}}}, "second_code": {"method": "Our DFT code repeated the stable states in r²SCAN as single points on VASP's structures and spins, with its own PAW files and its own energies of the elements. It then searched each for a lower electronic state, with the spin free and the atoms held. The structures, the band edges, any change in a larger supercell and any hydrogen-like estimate are taken from the first calculation, so those aren't checked.", "levels_above_valence_band": {"(+2/+1)": {"VASP_eV": 0.15, "dft_eV": 0.19, "difference_as_percent_of_the_gap": 1.3}, "(+1/0)": {"VASP_eV": 0.54, "dft_eV": 0.56, "difference_as_percent_of_the_gap": 0.7}, "(0/−1)": {"VASP_eV": 3.04, "dft_eV": 3.04, "difference_as_percent_of_the_gap": 0.1}}, "formation_energy_from_the_elements_in_mid_gap": {"VASP_eV": 1.63, "dft_eV": 1.6, "difference_as_percent": -1.7}, "search_by_charge": {"+2": "It found no state more than 0.05 eV lower.", "+1": "It found no state more than 0.05 eV lower.", "0": "It found no state more than 0.05 eV lower.", "−1": "It found no state more than 0.05 eV lower."}}}, "HSE06": {"method": {"name": "HSE06 supercell at one k-point, with the atoms relaxed from where r²SCAN left them after a search in PBEsol, and corrected for its size, with r²SCAN's changes of energy in a larger supercell of 140 atoms", "program": "Our DFT code, after the semilocal runs in VASP 6.6.1, with our own scripts for the search, the relaxations and the size correction", "known_error": "As it's run here, against 45 measured levels of 3d metals on a site (19 in Si or Ge), this method was 0.18 eV off on average, or 16% of the gap (101% at worst), where guessing mid-gap is 24% off. Any that it didn't find in the gap (7) count as at its edge. That missed our pass mark, since it often mistook the change from one guest to another. As it's run here, 30 levels of 3d metals were 0.18 eV from measured ones on average, or 21% of their mean depth. Any that it didn't find in the gap (5) count as at its edge. The tests of the method as it's run here weren't blind: the calculation, and our rules for which values count, were refined after results on those cases had been seen, though nothing was fitted to them."}, "values": {"host_band_gap_eV": 3.21, "stable_charges": [1, 0, -1], "transition_levels": [{"charges": "+1/0", "above_valence_band_eV": 0.02, "below_conduction_band_eV": 3.19}, {"charges": "0/-1", "above_valence_band_eV": 2.72, "below_conduction_band_eV": 0.49}], "capture_of_a_carrier": {"charge_before": -1, "captures": "hole", "zero_phonon_line_eV": 2.72, "relaxation_energy_eV": 0.52, "mean_phonon_energy_meV": 77, "huang_rhys_factor": 6.8, "classical_barrier_to_nonradiative_capture_eV": 2.32, "emission_peak_if_radiative_eV": 2.2, "emission_width_at_300_K_eV": 0.5}}}, "DD-RSH-CAM": {"method": {"name": "DD-RSH-CAM supercell at one k-point, with the atoms relaxed from where r²SCAN left them after a search in PBEsol, and corrected for its size, with r²SCAN's changes of energy in a larger supercell of 140 atoms", "program": "Our DFT code, after the semilocal runs in VASP 6.6.1, with our own scripts for the search, the relaxations and the size correction", "known_error": "As it's run here, against 42 measured levels of 3d metals on a site (19 in Si or Ge), this method was 0.23 eV off on average, or 19% of the gap (89% at worst), where guessing mid-gap is 24% off. Any that it didn't find in the gap (7) count as at its edge. That missed our pass mark, since it often mistook the change from one guest to another. It gave no value for 3 more. As it's run here, 27 levels of 3d metals were 0.44 eV from measured ones on average, or 51% of their mean depth. We count that as a miss. Any that it didn't find in the gap (7) count as at its edge. It gave no value for 3 more, which may be the harder ones. The tests of the method as it's run here weren't blind: the calculation, and our rules for which values count, were refined after results on those cases had been seen, though nothing was fitted to them."}, "values": {"host_band_gap_eV": 3.63, "stable_charges": [1, 0, -1], "transition_levels": [{"charges": "+1/0", "above_valence_band_eV": 0.09, "below_conduction_band_eV": 3.55}, {"charges": "0/-1", "above_valence_band_eV": 3.43, "below_conduction_band_eV": 0.21}], "capture_of_a_carrier": {"charge_before": -1, "captures": "hole", "zero_phonon_line_eV": 3.43, "relaxation_energy_eV": 0.6, "mean_phonon_energy_meV": 79, "huang_rhys_factor": 7.6, "classical_barrier_to_nonradiative_capture_eV": 3.34, "emission_peak_if_radiative_eV": 2.83, "emission_width_at_300_K_eV": 0.54}}}}, "formation_energy_from_the_elements_in_mid_gap": {"about": "The guest comes from its element at 0 K, and any atom that it replaces returns to its own, so no compound limits their chemical potentials. The Fermi level is in the middle of HSE06's gap, and each method has its own lowest charge there. The elements have r²SCAN's structures and magnetic orders in each method, but for weak moments and moves worth under 0.05 eV, and any change that r²SCAN found in a larger supercell is added in each. Unless it's noted otherwise, the r²SCAN and rev-vdW-DF2 values are VASP's, shifted by our DFT code's difference from it on single points in r²SCAN. The HSE06 value comes from the same code and supercells as its levels, with no dispersion forces. The rev-vdW-DF2 value comes from single points in VASP on r²SCAN's structures and spins, at each charge within 0.5 eV of the lowest in r²SCAN. HSE06's and rev-vdW-DF2's formation energies haven't been checked against measurements. HSE06's value rests on elemental Fe, and a hybrid is poorly suited to a magnetic metal.", "r²SCAN": {"program": "VASP, shifted towards our DFT code", "charge": 0, "energy_eV": 1.6}, "HSE06": {"program": "our DFT code", "charge": 0, "energy_eV": 1.12, "by_charge_with_fermi_level_at_valence_band_top_eV": {"+1": 1.1, "0": 1.12, "−1": 3.84}}, "rev-vdW-DF2": {"program": "VASP, shifted towards our DFT code", "charge": 0, "energy_eV": 2.02}, "agreement": {"on_the_sign": "they agree", "spread_eV": 0.9, "spread_as_percent_of_the_mean_size": 57}}, "explaining_quantities": {"about": "These are for the first supercell, and the charges that came out stable, except those whose energy is only an estimate. Each functional relaxes from the last one's structure, and stops once it's predicted to gain under 8 meV more (16 in r²SCAN, after its first step), so distances may be a few hundredths of an Å off its own minimum, or still the last one's. One k-point can split bonds that should be equal, by as much as 6% for a soft centre in a narrow gap, and so a splitting of that size doesn't show a real distortion. A guest's move off its site may be false too. Orbitals are Kohn–Sham ones at the supercell's one k-point, which misses the band edges, and count from that functional's own valence-band top with no correction for the cell's charge, so they aren't transition levels. The nearest atoms needn't all be bonded.", "host_band_edges_on_r²SCAN's_structure_with_the_mean_potentials_aligned": {"r²SCAN": {"valence_band_top_eV": 0.0, "conduction_band_bottom_eV": 2.33}, "HSE06": {"valence_band_top_eV": -0.56, "conduction_band_bottom_eV": 2.65}}, "host_static_permittivity_in_r²SCAN_principal_values": [9.6, 9.6, 10.6], "r²SCAN": {"moments_and_shares": "within VASP's atomic spheres", "nearest_atoms_of_the_replaced_atom_Å": {"N": [1.95, 1.95, 1.95, 1.95]}, "by_charge": {"+2": {"nearest_atoms_Å": {"N": [1.84, 1.85, 1.85, 1.87]}, "guest_off_its_site_Å": 0.01, "largest_move_of_a_host_atom_Å": 0.13, "the_cell's_moment_μB": 3, "moment_on_the_guest_μB": 2.82, "highest_filled_orbital": {"eV": -0.17, "percent_on_the_guest": 34}, "lowest_empty_orbital": {"eV": 0.27, "percent_on_the_guest": 37}}, "+1": {"nearest_atoms_Å": {"N": [1.9, 1.91, 1.92, 1.92]}, "guest_off_its_site_Å": 0.01, "largest_move_of_a_host_atom_Å": 0.06, "the_cell's_moment_μB": 4, "moment_on_the_guest_μB": 3.47, "highest_filled_orbital": {"eV": 0.01, "percent_on_the_guest": 23}, "lowest_empty_orbital": {"eV": 0.28, "percent_on_the_guest": 30}}, "0": {"nearest_atoms_Å": {"N": [1.96, 1.96, 1.96, 1.96]}, "guest_off_its_site_Å": 0.01, "largest_move_of_a_host_atom_Å": 0.02, "the_cell's_moment_μB": 5, "moment_on_the_guest_μB": 3.89, "highest_filled_orbital": {"eV": 0.2, "percent_on_the_guest": 23}, "lowest_empty_orbital": {"eV": 2.2, "percent_on_the_guest": 88}}, "-1": {"nearest_atoms_Å": {"N": [2.01, 2.02, 2.02, 2.03]}, "guest_off_its_site_Å": 0.01, "largest_move_of_a_host_atom_Å": 0.08, "the_cell's_moment_μB": 4, "moment_on_the_guest_μB": 3.42, "highest_filled_orbital": {"eV": 2.77, "percent_on_the_guest": 91}, "lowest_empty_orbital": {"eV": 3.42, "percent_on_the_guest": 5}}}}, "HSE06": {"moments_and_shares": "Hirshfeld's and Voronoi's, in our DFT code", "nearest_atoms_of_the_replaced_atom_Å": {"N": [1.95, 1.95, 1.95, 1.95]}, "by_charge": {"+1": {"nearest_atoms_Å": {"N": [1.92, 1.92, 1.92, 1.93]}, "guest_off_its_site_Å": 0.01, "largest_move_of_a_host_atom_Å": 0.05, "the_cell's_moment_μB": 4, "moment_on_the_guest_μB": 3.73, "highest_filled_orbital": {"eV": -0.18, "percent_on_the_guest": 5}, "lowest_empty_orbital": {"eV": 0.64, "percent_on_the_guest": 17}}, "0": {"no_atom_moved_in_this_functional": true, "nearest_atoms_Å": {"N": [1.96, 1.96, 1.96, 1.96]}, "guest_off_its_site_Å": 0.01, "largest_move_of_a_host_atom_Å": 0.02, "the_cell's_moment_μB": 5, "moment_on_the_guest_μB": 4.04, "highest_filled_orbital": {"eV": -0.02, "percent_on_the_guest": 8}, "lowest_empty_orbital": {"eV": 3.61, "percent_on_the_guest": 79}}, "-1": {"nearest_atoms_Å": {"N": [2.02, 2.03, 2.04, 2.05]}, "guest_off_its_site_Å": 0.01, "largest_move_of_a_host_atom_Å": 0.1, "the_cell's_moment_μB": 4, "moment_on_the_guest_μB": 3.53, "highest_filled_orbital": {"eV": 1.76, "percent_on_the_guest": 82}, "lowest_empty_orbital": {"eV": 4.33, "percent_on_the_guest": 1}}}}, "DD-RSH-CAM": {"moments_and_shares": "Hirshfeld's and Voronoi's, in our DFT code", "nearest_atoms_of_the_replaced_atom_Å": {"N": [1.95, 1.95, 1.95, 1.95]}, "by_charge": {"+1": {"nearest_atoms_Å": {"N": [1.94, 1.95, 1.95, 1.96]}, "guest_off_its_site_Å": 0.01, "largest_move_of_a_host_atom_Å": 0.05, "the_cell's_moment_μB": 4, "moment_on_the_guest_μB": 4.18, "highest_filled_orbital": {"eV": -0.24, "percent_on_the_guest": 1}, "lowest_empty_orbital": {"eV": 0.93, "percent_on_the_guest": 7}}, "0": {"nearest_atoms_Å": {"N": [1.96, 1.97, 1.97, 1.97]}, "guest_off_its_site_Å": 0.01, "largest_move_of_a_host_atom_Å": 0.02, "the_cell's_moment_μB": 5, "moment_on_the_guest_μB": 4.29, "highest_filled_orbital": {"eV": -0.14, "percent_on_the_guest": 2}, "lowest_empty_orbital": {"eV": 4.75, "percent_on_the_guest": 7}}, "-1": {"nearest_atoms_Å": {"N": [2.04, 2.05, 2.05, 2.07]}, "guest_off_its_site_Å": 0.01, "largest_move_of_a_host_atom_Å": 0.11, "the_cell's_moment_μB": 4, "moment_on_the_guest_μB": 3.67, "highest_filled_orbital": {"eV": 1.28, "percent_on_the_guest": 80}, "lowest_empty_orbital": {"eV": 4.86, "percent_on_the_guest": 1}}}}}, "structure": {"host": {"relaxed_in": "r²SCAN", "relaxed_by": "our DFT code", "cell": {"a": 3.184, "c": 5.184}, "sites": [["Ga", "2b", "1/3", "2/3", 0], ["N", "2b", "1/3", "2/3", 0.3768]], "starting_structure": "a calculated one from the Materials Project"}, "defect_in_r²SCAN": {"supercell_vectors_Å": [[9.552, 0.0, 0.0], [4.776, 8.272, 0.0], [0.0, 0.0, 10.369]], "the_16_nearest_atoms_from_the_guest_by_charge_Å": {"+2": [["N", -0.01, 0.04, 1.84], ["N", -0.02, 1.77, -0.56], ["N", -1.51, -0.9, -0.6], ["N", 1.51, -0.92, -0.61], ["Ga", -0.01, 1.81, -2.61], ["Ga", 1.62, -0.94, 2.59], ["Ga", 3.2, 0.02, 0.03], ["Ga", -3.2, 0.03, 0.03], ["Ga", 1.58, -0.94, -2.62], ["Ga", 1.63, 2.77, 0.04], ["Ga", -1.59, -0.93, -2.63], ["Ga", -1.64, -0.94, 2.6], ["Ga", -0.02, 1.89, 2.6], ["Ga", -1.57, -2.81, 0.03], ["Ga", -1.63, 2.78, 0.03], ["Ga", 1.58, -2.8, 0.02]], "+1": [["N", -1.55, -0.89, -0.65], ["N", 1.56, -0.93, -0.61], ["N", -0.03, 1.82, -0.61], ["N", 0.03, 0.02, 1.92], ["Ga", -0.02, 1.83, -2.6], ["Ga", 1.58, -0.93, -2.6], ["Ga", -1.59, -0.92, 2.6], ["Ga", -3.19, 0.03, 0.02], ["Ga", -1.57, -2.77, 0.02], ["Ga", 3.19, 0.01, 0.03], ["Ga", 1.6, 2.76, 0.03], ["Ga", 1.61, -0.93, 2.6], ["Ga", 0.0, 1.86, 2.6], ["Ga", -1.6, -0.92, -2.62], ["Ga", -1.61, 2.78, 0.02], ["Ga", 1.6, -2.78, 0.02]], "0": [["N", 0.0, 0.0, 1.96], ["N", 1.61, -0.92, -0.64], ["N", 0.01, 1.86, -0.64], ["N", -1.61, -0.93, -0.64], ["Ga", 0.0, 1.84, 2.59], ["Ga", 0.0, 1.84, -2.59], ["Ga", 1.59, -0.92, 2.59], ["Ga", 1.59, -0.92, -2.6], ["Ga", -1.6, -0.92, 2.59], ["Ga", -1.6, -0.92, -2.6], ["Ga", -3.19, 0.0, 0.0], ["Ga", -1.59, -2.76, 0.0], ["Ga", 1.6, -2.76, 0.0], ["Ga", -1.59, 2.76, 0.0], ["Ga", 3.19, 0.01, 0.0], ["Ga", 1.6, 2.76, 0.0]], "-1": [["N", -1.65, -0.95, -0.65], ["N", 1.66, -0.93, -0.67], ["N", 0.02, 1.9, -0.67], ["N", -0.01, -0.01, 2.03], ["Ga", -1.59, -0.92, -2.57], ["Ga", 1.57, -0.91, 2.59], ["Ga", -0.01, 1.82, 2.59], ["Ga", 1.6, -2.73, -0.01], ["Ga", -1.56, 2.75, -0.01], ["Ga", -1.59, -2.75, 0.0], ["Ga", -3.17, 0.0, 0.0], ["Ga", 0.0, 1.84, -2.59], ["Ga", 1.6, -0.92, -2.58], ["Ga", -1.59, -0.92, 2.6], ["Ga", 3.18, 0.0, 0.0], ["Ga", 1.59, 2.76, 0.0]]}}}, "notes": {"on all the methods": ["Charges from +3 to −3 were calculated, in a supercell of 72 atoms whose images lie 9.6 Å apart. There, at one mean-value k-point, away from Γ, VASP relaxed 59 defect structures with PBEsol, and then, with r²SCAN, the best at each charge that the defect held. A relaxation stops, often at its first step in the second functional, once it is predicted to gain under 4 meV more in the first or 8 meV in the second (16 after its first step), and that gain is counted. One that runs out of steps may have up to 50 meV left. The size correction (after Kumagai and Oba) uses a static permittivity of 9.6 to 10.6 by axis. Of the structures in PBEsol, 20 began from random distortions, at charges of +3, +2, +1, 0 and −1. Where PBEsol left other forms near the best there, the lowest few were relaxed in r²SCAN too. That stage found no clearly lower state that is counted.", "Only the nearest neighbours are listed, so longer bonds may be left out.", "Every value leaves out spin–orbit coupling, which in r²SCAN hardly changes the host's gap.", "The host was relaxed with its symmetry kept. On a coarser k-mesh that both codes took, VASP's gap with the supercell's PAW files differs from our DFT code's in HSE06 by −0.009 eV (−0.3%), and in DD-RSH-CAM by −0.003 eV (−0.1%).", "DD-RSH-CAM's share of exact exchange comes from the electronic permittivity in r²SCAN, and wasn't made self-consistent. Fitted to the screening in the random-phase approximation on r²SCAN's bands, its inverse range is 1.44 Å⁻¹.", "The search can still miss a lower structure. In 91 settled defects of a random sample, twelve further random starting structures at each charge that they held lowered the least energy at some Fermi level by over 0.1 eV in 11, in r²SCAN's first supercell. The median of those falls was 0.4 eV (17% of the gap), and the largest 1.9 eV. Counting unstable charges too, 27 of 424 states fell by over 0.1 eV. This record's values include no such further random structures.", "To scale any error here, 0.1 eV is 3.1% of this crystal's gap in HSE06. The tests and other runs of ours that the methods' notes cite mostly used earlier builds of the programs."], "on r²SCAN": ["Aligned by the mean electrostatic potential, HSE06's valence-band top lies 0.56 eV below r²SCAN's, and its conduction-band bottom 0.32 eV above r²SCAN's, whose gap is 2.33 eV with the supercell's settings. Unless it is said below, a deep level stays put while those edges move, so its depth changes by that edge's shift.", "With r²SCAN, VASP also relaxed the states that are stable or nearly so in a larger supercell, of 140 atoms whose images lie 12.2 Å apart, and corrected them likewise. That changed their energies by +0.05 eV at +2, +0.09 eV at +1, +0.04 eV at 0 and 0.00 eV at −1. The results include those changes, while the structures and the relaxation that follows a capture are the first cell's. Any other charge takes the change of the nearest one that was repeated.", "At a charge of −1, with four unpaired electrons and 92% of the atoms' spin on one Fe, it has 4 N at 2.02 Å, where Ga had 4 N at 1.95 Å. At a charge of 0, with five unpaired electrons and 84% of the atoms' spin on one Fe, it has 4 N at 1.96 Å, where Ga had 4 N at 1.95 Å. At a charge of +1, with four unpaired electrons and 87% of the atoms' spin on one Fe, it has 4 N at 1.91 Å, where Ga had 4 N at 1.95 Å. At a charge of +2, with three unpaired electrons and 87% of the atoms' spin on one Fe, it has 4 N at 1.84 to 1.87 Å, where Ga had 4 N at 1.95 Å.", "Of that relaxation, 0.15 eV is the correction for the cell's size, mostly for the ions' polarisation beyond it. The motion and its forces are only those within the cell. By the forces that set off that motion, the phonons' mean energy is 75 meV, and so the Huang–Rhys factor is 5.5. That makes the band 0.42 eV wide at half its height in the cold, and 0.44 eV at 300 K. The two states' parabolas cross 3.1 eV up, which is the classical barrier to capture without light. Any error in HSE06's gap passes into these energies. Stiff modes rule the phonons' mean energy, so the Huang–Rhys factor is a lower bound. This isn't the light of a transition within Fe's own d or f shells, which wasn't calculated. In our tests of an earlier version of this method in GaN, emission peaks were 0.15 to 0.9 eV too low, or 4 to 26% of its gap.", "Where Fe has a partly filled d or f shell, its levels are less sure, since r²SCAN misplaces such a shell. That near the valence-band top, and at so high a charge, (+2/+1) may not lie in the gap at all, given the error of the correction for the cell's size.", "No formation energy is given at a charge of −3, where the spin that lay lowest in PBEsol had some of its charge in a band, so that the one that was kept may be an excited state.", "N₂ is taken as no richer than at 1000 K and 1 bar, and all else is at 0 K.", "At a charge of +3, where it isn't stable, the last carriers may be the band's own, which only so small a cell holds near the defect. The level (+2/+1) lies inside r²SCAN's own valence band, and would leave the gap if it moved with that edge to HSE06's. The level (+1/0) lies inside r²SCAN's own valence band, and would leave the gap if it moved with that edge to HSE06's. The level (0/−1) lies inside r²SCAN's own conduction band, and would leave the gap if it moved with that edge to HSE06's. HSE06 often makes so wide a gap too narrow, by a few tenths of an eV or, in the widest, by over 2 eV, so levels may lie further from one edge or both than is given, and one just inside the true gap may be missed. The edges' error also passes into the formation energies of charged states, and of those with a shallow or localised carrier.", "The chemical potentials rest on energies at 0 K in r²SCAN, by our DFT code, of the elements, the host and any competing phases, each relaxed within its symmetry and searched for lower magnetic states in small cells. Those phases were picked from lists of known and predicted crystals by earlier calculations and learned potentials' estimates, so one may have been missed. Unmeasured cells that seem to be only the host with a little of the guest weren't counted."], "on HSE06": ["Our DFT code then relaxed the perfect cell and nine of the defect's structures in HSE06, on the same lattice. The perfect cell's atoms hardly moved. The valence-band top and the gap of 3.21 eV are HSE06's by our DFT code for the crystal's own cell, whose atoms were relaxed likewise, but on a k-mesh and with its symmetry kept. That hardly changed the gap.", "At each structure's end our DFT code searched for a lower electronic state, with the net spin free. The atoms were held in that search, so it can miss a state that is lower only once they have moved. For the states that count it found none more than 0.03 eV lower.", "With r²SCAN, VASP also relaxed the states that are stable or nearly so in a larger supercell, of 140 atoms whose images lie 12.2 Å apart, and corrected them likewise. That changed their energies by +0.05 eV at +2, +0.09 eV at +1, +0.04 eV at 0 and 0.00 eV at −1. HSE06 wasn't run in that cell, and its energies at those charges are given the same changes. Any other charge takes the change of the nearest one that was repeated.", "As the Fermi level rises through the gap, the defect's charge goes from +1 to 0, then −1. (+1/0) lies 0.02 eV above the valence-band top and 3.19 eV below the conduction-band bottom. (0/−1) lies 2.72 eV above the valence-band top and 0.49 eV below the conduction-band bottom.", "Counting from the valence-band top, the study from r²SCAN's energies, in the same gap, has (+2/+1) at 0.15 eV; (+1/0) at 0.54 eV; (0/−1) at 3.04 eV.", "At a charge of −1, with four unpaired electrons and 88% of the atoms' spin on one Fe, it has 4 N at 2.02 to 2.05 Å, where Ga had 4 N at 1.95 Å. At a charge of 0, with five unpaired electrons and 81% of the atoms' spin on one Fe, it has 4 N at 1.96 Å, where Ga had 4 N at 1.95 Å. At a charge of +1, with four unpaired electrons and 83% of the atoms' spin on one Fe, it has 4 N at 1.92 Å, where Ga had 4 N at 1.95 Å.", "In HSE06 some of the charge is in a band at a charge of −3, so that state is left out.", "The defect's own relaxation in HSE06 gained 0.01 eV at +3, 0.01 eV at +2, 0.02 eV at +1, 0.00 eV at 0 and 0.01 eV at −1.", "At a charge of −1 the defect can capture a hole from the valence-band top, which frees 2.72 eV. The atoms then move, by 0.9 amu^½ Å in mass-weighted distance, and give 0.52 eV to phonons, so the emission peaks at 2.20 eV. Of that relaxation, 0.18 eV is the correction for the cell's size, mostly for the ions' polarisation beyond it. The motion and its forces are only those within the cell. By the forces that set off that motion, the phonons' mean energy is 77 meV, and so the Huang–Rhys factor is 6.8. That makes the band 0.47 eV wide at half its height in the cold, and 0.50 eV at 300 K. The two states' parabolas cross 2.3 eV up, which is the classical barrier to capture without light. Any error in HSE06's gap passes into these energies. Stiff modes rule the phonons' mean energy, so the Huang–Rhys factor is a lower bound. This isn't the light of a transition within Fe's own d or f shells, which wasn't calculated. This hybrid's light, as it's calculated here, wasn't checked against measurement.", "Where Fe has a partly filled d or f shell, its levels are less sure, since its starting structures and spins come from semilocal functionals, and a hybrid too can misplace such a shell.", "The level (+1/0) lies so near the valence-band top that the charge +1 may not be stable. HSE06 often makes so wide a gap too narrow, by a few tenths of an eV or, in the widest, by over 2 eV, so levels may lie further from one edge or both than is given, and one just inside the true gap may be missed."], "on DD-RSH-CAM": ["Our DFT code then relaxed the perfect cell and nine of the defect's structures in DD-RSH-CAM, on the same lattice. The perfect cell's atoms hardly moved. The valence-band top and the gap of 3.63 eV are DD-RSH-CAM's by our DFT code for the crystal's own cell, whose atoms were relaxed likewise, but on a k-mesh and with its symmetry kept. That hardly changed the gap. DD-RSH-CAM's share of exact exchange falls from 100% at short range to 18% at long range, which is the inverse of the crystal's electronic permittivity, and is half way between at 0.3 Å.", "At each structure's end our DFT code searched for a lower electronic state, with the net spin free. The atoms were held in that search, so it can miss a state that is lower only once they have moved. At a charge of +2 it found a state 1.31 eV lower, with a net moment of 3.0 μB, which isn't counted, since a carrier is in a band or a wide orbital there, which gains too much by exchange with itself in so small a cell.", "With r²SCAN, VASP also relaxed the states that are stable or nearly so in a larger supercell, of 140 atoms whose images lie 12.2 Å apart, and corrected them likewise. That changed their energies by +0.05 eV at +2, +0.09 eV at +1, +0.04 eV at 0 and 0.00 eV at −1. DD-RSH-CAM wasn't run in that cell, and its energies at those charges are given the same changes. Any other charge takes the change of the nearest one that was repeated.", "As the Fermi level rises through the gap, the defect's charge goes from +1 to 0, then −1. (+1/0) lies 0.09 eV above the valence-band top and 3.55 eV below the conduction-band bottom. (0/−1) lies 3.43 eV above the valence-band top and 0.21 eV below the conduction-band bottom.", "Counting from the valence-band top, the study from r²SCAN's energies, in HSE06's gap of 3.2 eV, has (+2/+1) at 0.15 eV; (+1/0) at 0.54 eV; (0/−1) at 3.04 eV.", "At a charge of −1, with four unpaired electrons and 92% of the atoms' spin on one Fe, it has 4 N at 2.04 to 2.07 Å, where Ga had 4 N at 1.95 Å. At a charge of 0, with five unpaired electrons and 85% of the atoms' spin on one Fe, it has 4 N at 1.97 Å, where Ga had 4 N at 1.95 Å. At a charge of +1, with four unpaired electrons and 84% of the atoms' spin on one Fe, it has 4 N at 1.95 Å, where Ga had 4 N at 1.95 Å.", "In DD-RSH-CAM some of the charge is in a band at a charge of +3 and −3, so those are left out.", "The defect's own relaxation in DD-RSH-CAM gained 0.34 eV at +2, 0.10 eV at +1, 0.01 eV at 0 and 0.04 eV at −1.", "At a charge of −1 the defect can capture a hole from the valence-band top, which frees 3.43 eV. The atoms then move, by 0.8 amu^½ Å in mass-weighted distance, and give 0.60 eV to phonons, so the emission peaks at 2.83 eV. Of that relaxation, 0.19 eV is the correction for the cell's size, mostly for the ions' polarisation beyond it. The motion and its forces are only those within the cell. By the forces that set off that motion, the phonons' mean energy is 79 meV, and so the Huang–Rhys factor is 7.6. That makes the band 0.51 eV wide at half its height in the cold, and 0.54 eV at 300 K. The two states' parabolas cross 3.3 eV up, which is the classical barrier to capture without light. Any error in DD-RSH-CAM's gap passes into these energies. Stiff modes rule the phonons' mean energy, so the Huang–Rhys factor is a lower bound. This isn't the light of a transition within Fe's own d or f shells, which wasn't calculated. This hybrid's light, as it's calculated here, wasn't checked against measurement.", "Where Fe has a partly filled d or f shell, its levels are less sure, since its starting structures and spins come from semilocal functionals, and a hybrid too can misplace such a shell.", "The level (+1/0) lies so near the valence-band top that the charge +1 may not be stable."]}, "run_times": ["HSE06 single point, with a search for lower states, in our DFT code (72 atoms): 183 s on 8 vCPUs (AMD EPYC).", "HSE06 relaxation, with a search for lower states, in our DFT code (72 atoms): 93 s on 8 vCPUs (AMD EPYC).", "HSE06 band edges of the host in our DFT code (4 atoms): 6 s on 16 vCPUs (AMD EPYC).", "HSE06 relaxation of the host's own cell in our DFT code (4 atoms): 14 s on 8 vCPUs (Intel Xeon).", "HSE06 band edges of the host in our DFT code (4 atoms): 13 s on 8 vCPUs (AMD EPYC).", "HSE06 relaxation, with a search for lower states, in our DFT code, 4 runs (72 atoms): 29 to 40 s each on one H200.", "HSE06 relaxation, with a search for lower states, in our DFT code, 5 runs (72 atoms): 25 to 47 s each on one H100.", "DD-RSH-CAM single point, with a search for lower states, in our DFT code (72 atoms): 326 s on 8 vCPUs (AMD EPYC).", "DD-RSH-CAM relaxation, with a search for lower states, in our DFT code (72 atoms): 157 s on 8 vCPUs (AMD EPYC).", "DD-RSH-CAM band edges of the host in our DFT code (4 atoms): 7 s on 16 vCPUs (AMD EPYC).", "DD-RSH-CAM relaxation of the host's own cell in our DFT code (4 atoms): 15 s on 8 vCPUs (AMD EPYC).", "DD-RSH-CAM band edges of the host in our DFT code (4 atoms): 21 s on 8 vCPUs (Intel Xeon).", "DD-RSH-CAM relaxation, with a search for lower states, in our DFT code, 4 runs (72 atoms): 45 to 63 s each on one H200.", "DD-RSH-CAM relaxation, with a search for lower states, in our DFT code, 5 runs (72 atoms): 45 to 83 s each on one H100.", "HSE06 single point, with a search for lower states, in our DFT code (72 atoms): 19 s on one H100.", "DD-RSH-CAM single point, with a search for lower states, in our DFT code (72 atoms): 23 s on one H200.", "HSE06 single point of a reference in our DFT code, 2 runs (1 to 4 atoms): 38 to 76 s each on 8 vCPUs (AMD EPYC).", "r²SCAN single point, with a search for lower states, in our DFT code, 5 runs (72 atoms): 39 to 112 s each on 8 vCPUs (AMD EPYC).", "r²SCAN single point of a reference in our DFT code, 2 runs (1 to 4 atoms): 4 s each on 8 vCPUs (AMD EPYC)."]}